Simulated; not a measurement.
{"formula": "Ca2BiO2(AsO4)", "space_group": "Cmc2_1", "property": "band gap", "method": {"name": "HSE06, without phonons or spin–orbit coupling, but for the values that name the coupling", "program": "dft", "known_error": "In our tests on 56 compounds of Tl, Pb or Bi, HSE06 without spin–orbit coupling missed the measured gap by 0.5 eV on average, and was usually too wide."}, "notes": ["The change that spin–orbit coupling makes to the gap is from HSE06 made self-consistent with it.", "In our tests on 16 gaps under 4 eV, HSE06 with the coupling was 0.2 eV narrower than measured on average, and it can be 1 eV narrower in an ionic crystal.", "Coordinates of k are in the reciprocal axes of the conventional cell."], "values": {"band_gap_eV": 4.53, "gap_type": "indirect", "valence_top_at": "zone-boundary point k = (0, 1, 0)", "conduction_bottom_at": "zone-boundary point k = (0.5, 0.5, 0)", "least_direct_gap_eV": 4.58, "least_direct_gap_at": "zone-boundary point k = (0.5, 0.5, 0)", "band_gap_with_spin_orbit_eV": 4.16, "gap_type_with_spin_orbit": "indirect, but nearly direct", "least_direct_gap_with_spin_orbit_eV": 4.18}, "structure": {"cell": {"a": 8.872, "b": 11.927, "c": 5.553}, "sites": [["Ca", "8b", 0.1973, 0.1061, 0], ["Bi", "4a", 0, 0.4099, 0.0096], ["As", "4a", 0, 0.1821, 0.4561], ["O", "4a", 0, 0.0522, 0.3276], ["O", "4a", 0, 0.1823, 0.7599], ["O", "8b", 0.1523, 0.4977, 0.7498], ["O", "8b", 0.1566, 0.2447, 0.344]], "relaxed_in": "r²SCAN", "starting_structure": "a measured one from the Crystallography Open Database"}, "ground_state": {"method": "r²SCAN", "program": "dft", "energy_above_hull_meV_per_atom": 0, "band_gap_eV": 3.8, "band_gap_with_spin_orbit_eV": 3.45, "magnetic_order": "none"}, "run_times": {"this_property": ["HSE06 single point with band energies, 2 runs (20 atoms): 46 s (3×3×3 k-mesh, bands at 3 k-points) and 56 s (36 k-points, bands at 2 k-points) on 16 vCPUs (AMD EPYC).", "HSE06+SOC single point with band energies (20 atoms, 3×3×3 k-mesh, bands at 3 k-points): 3.8 min on 32 vCPUs (AMD EPYC).", "Together these used 2.5 vCPU-hours."]}}